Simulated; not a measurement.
{"formula": "RhBi3", "space_group": "Pnma", "property": "surface energy and work function", "of": {"face": "(1 0 0)", "termination": "Bi, with RhBi at 0.74 Å beneath it as cut"}, "method": {"name": "r²SCAN+rVV10 on a slab", "program": "dft", "known_error": "In our r²SCAN tests, work functions were 0.2 eV too low on average and up to 0.7 (37 faces of 16 crystals), and five elements' mean surface energies within 21% of measurement; compounds' are untested."}, "notes": ["The surface stress is rough: in our test on one face of a metal, it went from 0.8 to 1.9 N/m with the mesh and the thickness.", "Layers, chains or molecules can stay where the learned potential left them, with forces under the limit, so the outer atoms' moves are unsure.", "The cut breaks 4.1 Rh–Bi (2.78 Å) bonds per nm², for the two new faces together.", "The slab is bare and stoichiometric. A learned potential (PET-OMat) chose its cut and starting positions, from which r²SCAN+rVV10 relaxed it. A reconstruction may have been missed, and no other thickness was tried.", "The values leave out spin–orbit coupling."], "structure": {"cell": {"a": 8.808, "b": 4.345, "c": 11.266}, "sites": [["Rh", "4c", 0.1045, 0.25, 0.0171], ["Bi", "4c", 0.3126, 0.25, 0.38], ["Bi", "4c", 0.398, 0.25, 0.6747], ["Bi", "4c", 0.4083, 0.25, 0.0829]], "relaxed_in": "r²SCAN+rVV10", "starting_structure": "a calculated one from the Materials Project", "slab": {"atoms": 32, "thickness_A": 17.6, "surface_cell": {"a": 4.35, "b": 11.27, "gamma": 90.0}}}, "values": {"surface_energy_J_per_m2": 0.55, "work_function_eV": 4.07, "tensile_surface_stress_averaged_over_directions_N_per_m": 0.4, "outer_atoms_move_out_from_slab_middle_A": {"Bi": 0.12}}, "ground_state": {"method": "r²SCAN+rVV10", "program": "dft", "energy_above_hull_meV_per_atom": 41, "magnetic_order": "none"}, "notes_on_the_results": {"notes": ["Another cut of this face gives 0.56 J/m².", "The remaining notes are on the crystal's structure and ground state.", "Another structure of this formula, one built by analogy with a form of RhSb₃, in space group Im-3, lies 41 meV per atom below the crystal."]}, "run_times": {"this_property": ["The learned potential PET-OMat, first guess at the structure, which DFT may not use (16 atoms): 14 s on 4 vCPUs (Intel Xeon).", "The learned potential PET-OMat, screening and relaxations of candidate slabs, 3 runs (at most 112 atoms): from 69 s (1 face) to 5.5 min (14 faces) on 16 vCPUs (AMD EPYC), summing to 8.2 min.", "r²SCAN+rVV10 relaxation in a fixed cell, 4 runs (cell with vacuum): from 40 s (16 atoms, 45 k-points, 5 steps) to 5.4 min (64 atoms, 15 k-points, 7 steps) on 16 vCPUs, summing to 11 min.", "r²SCAN+rVV10 single point, 7 runs: from 26 s (16 atoms, 91 k-points, cell with vacuum) to 4.0 min (64 atoms, 28 k-points, cell with vacuum) on 16 vCPUs, summing to 9.1 min.", "Together these used 7.5 vCPU-hours.", "These runs were for 4 cuts of its faces together."]}}